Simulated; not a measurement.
{"step": "Mo(cyclo[CCHCHCHCH])(CH2CHCH2)(CO)2* → Mo(CH2CHCH2)(CO)2* + cyclo[CCHCHCHCH]*", "face": "Mo(321)", "about": "Part of a network of reactions for the thermal atomic layer deposition of Mo on itself. The slab was cut from the crystal at rev-vdW-DF2's lattice (a = 3.149 Å), and is 8.2 Å thick, with its lowest 45% of atoms held. It has narrow (110) terraces, between close-packed steps. In rev-vdW-DF2's tests of this slab with Cl, CO and an adatom, a finer k-mesh than the energies' moved an energy of adsorption by up to 0.02 eV (0.9%), a wider cell (where the site was the same) by 0.010 eV (0.5%), and more held layers by 0.007 eV (0.4%), where the percentages are of those energies' mean size.", "method": "Plane-wave PAW DFT in our DFT code. rev-vdW-DF2 made the structures and vibrations, from starts that learned potentials proposed, and r²SCAN+rVV10, optB88-vdW and RPBE are single points on those structures. optB88-vdW is close kin to rev-vdW-DF2, so their agreement shows little, and RPBE has no dispersion, so it binds large fragments too weakly. A star marks what is adsorbed. Each fragment is alone in its cell on a clean face, where a film that grows is crowded and rough. Energies are electronic, with no zero-point energy unless they say so. The slab is Mo99, with its lowest 45 atoms held, in a cell of 1.67 nm² by 25 Å, with a dipole correction. Its k-mesh is 2×2 shifted for structures and 2×2 shifted for energies, which are extrapolated from a Gaussian smearing of 0.2 eV. Each energy had a search for lower electronic states. rev-vdW-DF2's also tested for a magnet, and the other methods have spin only where it found one. Wavenumbers are with the slab held still, so by the reduced mass the stretch of a bond to one of its atoms is too low, by up to about half where that atom is much the lighter. Reactants and products are each at their lowest found, and apart, from runs that aren't among those timed here. Atoms count as bonded within 1.22 times the sum of their covalent radii plus 0.1 Å, and hollows of different stacking aren't told apart.", "search": "The learned potential PET-MAD began 32 scans, and refined the lowest, which it also tried at 24 other places. Another learned potential climbed from 32 copies of the lowest tops. A second search began from a low pose of Mo(cyclo[CCHCHCHCH])(CH2CHCH2)(CO)2* that DFT had relaxed. DFT tried 3 of the lowest paths, and a lower one may exist. Moves between sites and conformers are taken to be faster than the step. One calculator jumped between all these structures, which is the likely cause of any warning on its trajectory's energy.", "known_errors": ["Against 15 barriers of small molecules on Ru, Rh, Ir and NiAl, derived from measurements (three are those of functionals that match molecular beams, one of them RPBE), the mean absolute error was 0.41 eV (46% of the mean size) in rev-vdW-DF2, 0.50 (55%) in r²SCAN+rVV10, 0.35 (39%) in optB88-vdW and 0.16 (18%) in RPBE. On average rev-vdW-DF2 put the 7 from the gas 0.56 eV (77%) too low, the 5 splittings on the surface 0.29 eV (31%) too low and the 3 recombinations 0.28 eV (22%) too high. In rev-vdW-DF2, 29 differences between them of over 0.2 eV (0.87 on average) were 58% off, and 86% had the right sign. So rev-vdW-DF2 missed our pass mark (0.2 eV and 25%, with differences under 50% off and 85% right in sign). RPBE met it. Trends between faces are barely tested. No measured case had a halogen, a precursor or a large ligand, or was on Mo or a silicide.", "In all 26 whole reactions that were checked against tabulated enthalpies (of metal halides, carbonyls and RuO₄), all four methods put the way from the gaseous precursor to the film too far uphill, by a mean 1.6 to 1.9 eV a molecule (47% to 57% of the mean size). Their spread doesn't show this error, and how it's shared among the steps is unknown.", "A random 162 steps were searched again on PET-MAD alone, about three times as hard and from another seed. In rev-vdW-DF2 its top was over 0.1 eV lower (about 14% of a typical barrier) in 24, and that much higher in 11. Only 10 of the lower ones were converged saddles that lead to the products, and those were at most 0.5 eV lower.", "As a test of the program alone, VASP made r²SCAN+rVV10 single points on the same structures for 1099 steps of smaller fragments without spin. Its barriers differed from our DFT code's by a mean 0.004 eV (0.6% of their mean size), and by at most 0.03."], "outcome": "The top is a saddle that was converged on DFT's forces, with a negative curvature along its mode. DFT relaxations from its two sides gave the structures before and after it. Those could stop at 0.05 eV/Å, so either may be a shelf and no true minimum.", "top_above_the_reactants_eV": {"rev-vdW-DF2": 0.64, "r²SCAN+rVV10": 0.79, "optB88-vdW": 0.42, "RPBE": 0.29, "range": "0.50 eV, 93% of their mean size (0.37 eV without RPBE)"}, "reaction_energy_eV": {"rev-vdW-DF2": -0.81, "r²SCAN+rVV10": -0.9, "optB88-vdW": -1.01, "RPBE": -1.46, "range": "0.65 eV, 62% of their mean size (0.20 eV without RPBE)", "signs": "agree"}, "rates": {"about": "By transition-state theory, at kT/h over the highest in free energy of the top and the two sides, with no tunnelling, diffusion or count of equivalent paths. Where two fragments meet, a constant is per site, and is to be multiplied by both coverages. The adsorbate's atoms vibrate harmonically on a rigid slab, with imaginary modes and those under 50 cm⁻¹ raised to that, which understates the entropy of what is loosely bound.", "°C": [200, 300, 400], "forward": {"rev-vdW-DF2_zero_point_change_to_the_top_eV": 0.13, "rev-vdW-DF2_prefactor_over_the_top_at_300_°C_per_s": "1.1e+13", "log10_rate_constant_per_s": {"rev-vdW-DF2": [4.8, 6.3, 7.3], "r²SCAN+rVV10": [3.2, 4.9, 6.1], "optB88-vdW": [7.2, 8.3, 9.0], "RPBE": [8.6, 9.4, 9.9], "range": [5.4, 4.5, 3.8], "range_without_RPBE": [4.0, 3.4, 2.9]}}, "backward": {"rev-vdW-DF2_zero_point_change_to_the_top_eV": 0.02, "rev-vdW-DF2_prefactor_over_the_top_at_300_°C_per_s": "5.6e+12", "log10_rate_constant_per_s": {"rev-vdW-DF2": [-3.0, -0.2, 1.7], "r²SCAN+rVV10": [-5.6, -2.4, -0.1], "optB88-vdW": [-2.8, -0.1, 1.8], "RPBE": [-6.1, -2.8, -0.5], "range": [3.3, 2.7, 2.3], "range_without_RPBE": [2.8, 2.3, 1.9]}}}, "in_rev-vdW-DF2": {"apart": {"Mo(cyclo[CCHCHCHCH])(CH2CHCH2)(CO)2*": "Mo to 6 Mo; C to 3 Mo (×2); H to 1 Mo (×2); C to 1 Mo (×3); C to 2 Mo (×4); C to 4 Mo; O to 3 Mo; O to 1 Mo", "Mo(CH2CHCH2)(CO)2*": "Mo to 6 Mo; C to 1 Mo; C to 2 Mo; C to 4 Mo; O to 2 Mo (×2); C to 3 Mo", "cyclo[CCHCHCHCH]*": "C to 2 Mo; C to 1 Mo (×4)"}, "along_the_path": {"before": {"eV_against_the_top_on_the_structures_mesh": -0.46, "parting_Mo1–C10_Å": 2.15, "bonded": "Mo to 6 Mo; C to 1 Mo (×3); C to 2 Mo (×4); O to 1 Mo (×2); C to 4 Mo"}, "top": {"eV_against_the_top_on_the_structures_mesh": 0.0, "parting_Mo1–C10_Å": 2.43, "bonded": "Mo to 6 Mo; C to 1 Mo (×3); C to 2 Mo (×3); C to 3 Mo; O to 1 Mo (×2); C to 4 Mo"}, "after": {"eV_against_the_top_on_the_structures_mesh": -0.19, "parting_Mo1–C10_Å": 3.56, "bonded": "Mo to 6 Mo; C to 3 Mo (×2); C to 2 Mo (×2); C to 1 Mo (×2); O to 1 Mo (×2); C to 4 Mo"}}, "at_the_top": {"bonds_to_the_slab_Å": {"Mo1–Mo(s)": [2.79, 2.83, 2.9, 3.05, 3.11, 3.33], "C2–Mo(s)": [2.52], "C10–Mo(s)": [2.25, 2.65], "C11–Mo(s)": [2.42, 2.44], "C13–Mo(s)": [2.35], "C15–Mo(s)": [2.36], "C17–Mo(s)": [2.44, 2.49], "C19–Mo(s)": [2.25, 2.51, 2.67], "O20–Mo(s)": [2.12], "C21–Mo(s)": [2.17, 2.18, 2.23, 2.29], "O22–Mo(s)": [2.16]}, "own_bonds_Å": {"Mo1–C2": 2.41, "Mo1–C5": 2.29, "C2–C5": 1.44, "Mo1–C7": 2.34, "C5–C7": 1.4, "Mo1–C10": 2.43, "C10–C11": 1.47, "C11–C13": 1.45, "C13–C15": 1.42, "C10–C17": 1.47, "C15–C17": 1.44, "Mo1–C19": 1.97, "C19–O20": 1.28, "Mo1–C21": 2.55, "Mo1–O22": 2.26, "C21–O22": 1.36}, "bader_charge_e": -2.67, "bader_charges_e": {"Mo1": 1.1, "C2": -0.32, "C5": -0.09, "C7": -0.16, "C10": -0.39, "C11": -0.24, "C13": -0.16, "C15": -0.14, "C17": -0.25, "C19": 0.11, "O20": -1.14, "C21": -0.32, "O22": -1.08}, "work_function_eV": {"clean": 4.46, "with_it": 4.08}, "d_band_centre_of_the_bonded_atoms_when_clean_eV": -0.19, "largest_move_of_a_slab_atom_Å": 0.33, "wavenumbers_cm-1": "72 85 102 112 127 130 137 143 155 188 251 262 267 291 303 309 323 351 358 382 400 425 462 475 490 494 548 562 713 723 750 780 786 800 849 871 882 909 931 935 960 973 986 1015 1019 1043 1081 1191 1212 1227 1255 1319 1328 1359 1364 1411 1477 2806 2826 2907 3008 3038 3058 3099 3132 3133", "structure_Å": "Mo1 0.00 0.00 1.09; C2 -0.30 -1.96 2.46; H3 -1.39 -2.06 2.59; H4 0.25 -2.91 2.48; C5 0.31 -0.88 3.19; H6 1.36 -0.99 3.47; C7 -0.32 0.35 3.38; H8 0.22 1.15 3.89; H9 -1.41 0.42 3.39; C10 0.06 2.42 1.35; C11 1.28 3.21 1.53; H12 2.31 2.80 1.39; C13 1.03 4.39 2.33; H14 1.80 5.03 2.78; C15 -0.37 4.46 2.55; H16 -0.90 5.21 3.13; C17 -0.96 3.32 1.90; H18 -2.01 3.00 2.09; C19 1.97 0.07 1.20; O20 3.07 0.31 1.80; C21 -2.05 -1.24 0.22; O22 -2.24 -0.30 1.20; Mo(s) -0.66 -0.92 -1.58; Mo(s) 1.66 0.46 -1.43; Mo(s) -2.75 0.69 -0.65; Mo(s) -0.42 2.05 -0.81; Mo(s) -0.65 -2.89 0.15; Mo(s) 1.81 -1.80 -0.04; Mo(s) 0.03 4.83 0.25; Mo(s) 2.06 3.44 -0.77; Mo(s) -2.53 3.69 -0.01; Mo(s) 4.20 -0.29 0.11; Mo(s) -3.09 -2.28 -1.39"}}, "notes": ["Whatever has over nine atoms other than H is in a wider cell than the rest. Each energy is taken against its own cell's clean slab."], "doubts": ["Some of these results are doubtful; see the notes after them."], "notes_on_the_results": {"doubts": ["Mo(cyclo[CCHCHCHCH])(CH2CHCH2)(CO)2* has a ring that lies on the slab, and holds its Mo by only one carbon, so it's well on the way to splitting.", "On a rigid slab the saddle has no imaginary mode, so its lowest one is left out of the rates."]}, "run_times": ["a search for a fragment's poses with the learned potential PET-MAD (121 atoms): 1,465 s on 16 vCPUs (AMD EPYC).", "a search for a step's saddles with the learned potential PET-MAD, 2 runs (121 atoms): 1,466 to 1,700 s each on 16 vCPUs (AMD EPYC).", "rev-vdW-DF2 search for a saddle and its ends in our DFT code, with the learned potential PET-MAD choosing the steps, 2 runs (121 atoms): 1,160 to 4,923 s each on 16 vCPUs (AMD EPYC).", "rev-vdW-DF2 relaxation of a slab in our DFT code (99 atoms): 82 s on 16 vCPUs (AMD EPYC).", "rev-vdW-DF2 single point on a slab in our DFT code, with a search for lower electronic states, 3 runs (99 to 121 atoms): 57 to 800 s each on 16 vCPUs (AMD EPYC).", "r²SCAN+rVV10 single point on a slab in our DFT code, with a search for lower electronic states, 2 runs (99 to 121 atoms): 197 to 1,135 s each on 16 vCPUs (AMD EPYC, Intel Xeon).", "optB88-vdW single point on a slab in our DFT code, with a search for lower electronic states, 2 runs (99 to 121 atoms): 90 to 101 s each on 16 vCPUs (AMD EPYC, Intel Xeon).", "RPBE single point on a slab in our DFT code, with a search for lower electronic states, 2 runs (99 to 121 atoms): 51 to 90 s each on 16 vCPUs (AMD EPYC).", "searches for saddles and their ends with a learned potential, and not DFT (121 atoms): 50 s on one shared H100.", "rev-vdW-DF2 force constants of an adsorbate by finite differences in our DFT code, 4 runs (121 atoms): 1,095 to 1,874 s each on 16 vCPUs (AMD EPYC, Intel Xeon)."]}